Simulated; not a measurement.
{"formula": "MnCo2", "space_group": "C2/m", "property": "relaxed structure and formation energy", "method": {"name": "r²SCAN", "program": "dft", "known_error": "On magnetic metals in our tests, it missed measured formation enthalpies by 0.08 eV per atom and volumes by 2% on average. Its competing phases and elements may have used any of our builds. Put on one zero, their energies agreed within 0.13 meV per atom in nine of ten, but about one magnetic run in fifty ended in another state."}, "notes": ["A learned potential took the relaxation's first steps, and DFT finished it. No distortion of lower symmetry was looked for, except any that an order of spins or orbitals brings, so the crystal may be unstable against one.", "The hull is built from a list of measured and predicted phases of these elements, in the same method. Most of those were relaxed by a learned potential and then loosely by DFT, which in a few left the potential's cell as it was.", "In our tests the cohesive energies of 22 transition metals missed by 0.4 eV per atom on average, and a compound carries its elements' errors in proportion.", "The states at the Fermi level are averaged over about 0.1 eV.", "A label such as Co1 counts that element's sites, in the structure's order.", "The formation energy is relative to antiferromagnetic δ-Mn (lower in r²SCAN than its usual form) and ferromagnetic fcc Co (lower in r²SCAN than its usual form).", "r²SCAN puts the magnetic metals Cr, Fe and Co too low in energy beside many of their compounds, so one that has been made can seem unstable, most of all where that element is among its competing phases. In our tests, the formation energies of CoSb, Co₂P, Zr₂Co, HfCo₂, FeGe, FeSi and Cr₃Si lay about 0.1 to 0.2 eV per atom above measured ones, but those of Pt's alloys with Cr or Fe (CrPt₃, FePt, FePt₃ and Fe₃Pt) lay about as far below.", "r²SCAN can give a metal moments that are too large, or that the real one lacks, and can choose the wrong order.", "r²SCAN's large moments on Mn made several metals' volumes over 5% too large in our tests."], "values": {"formation_energy_eV_per_atom": -0.084, "energy_above_hull_meV_per_atom": 67, "cohesive_energy_eV_per_atom": 4.31, "band_gap_eV": 0.0, "states_at_fermi_level_per_eV_per_atom": 0.55, "unenhanced_sommerfeld_coefficient_mJ_per_K2_per_mol_of_atoms": 1.3, "density_g_per_cm3": 8.08, "volume_Å3_per_atom": 11.84, "magnetic_order": "ferromagnetic", "kind_of_order_is_decided_in_this_method": true, "net_moment_μB_per_formula_unit": 7.2, "dimensions_of_bonding": 3, "is_polar": false, "nearest_neighbours_Å": {"Co–Co": 2.43, "Mn–Co": 2.5}, "neighbours": {"Mn": "8 Co at 2.50 to 2.87 Å and 5 Mn (2 at 2.63, 1 at 2.74 and 2 at 2.86 Å)", "Co1": "10 Co (6 at 2.43 to 2.45 and 4 at 2.85 to 2.92 Å) and 3 Mn (2 at 2.51 and 1 at 2.79 Å)", "Co2": "8 Co at 2.43 to 2.92 Å and 5 Mn (2 at 2.50, 2 at 2.51 and 1 at 2.87 Å)"}, "lowest_mixture_of_other_formulas": [{"formula": "Mn2Co", "space_group": "I4/mmm", "share_of_atoms": 0.5, "formation_energy_eV_per_atom": -0.227, "structure_is_from": "our own calculations"}, {"formula": "Co", "share_of_atoms": 0.5}], "energy_above_that_mixture_meV_per_atom": 30}, "structure": {"cell": {"a": 9.079, "b": 2.865, "c": 5.776, "beta": 108.89}, "sites": [["Mn", "4i", 0.1596, 0, 0.0902], ["Co", "4i", 0.1656, 0, 0.5754], ["Co", "4i", 0.4943, 0, 0.2622]], "relaxed_in": "r²SCAN", "before_relaxation": {"source": "a calculated one from the Alexandria database", "space_group": "C2/m", "cell": {"a": 9.006, "b": 2.487, "c": 5.844, "beta": 104.03}, "sites": [["Mn", "4i", 0.1947, 0, 0.1363], ["Co", "4i", 0.1403, 0, 0.5302], ["Co", "4i", 0.4734, 0, 0.1944]]}}, "notes_on_the_results": {"notes": ["The crystal lies 67 meV per atom above another structure of this formula, one from our own calculations in space group Cmmm. That structure has a formation energy of −0.151 eV per atom and 11.6 Å³ per atom, and is listed with 6 atoms in its primitive cell. On its own mesh of k-points, that structure's gap is zero in r²SCAN."]}, "run_times": {"relaxation_and_ground_state": ["The learned potential PET-OMat, first guess at the structure, which DFT may not use (6 atoms): 5 s on 4 vCPUs (AMD EPYC).", "r²SCAN single point, 7 runs (6 atoms, spin-polarised): from 10 s (144 k-points) to 51 s (768 k-points, light settings) on 4 vCPUs (Intel Xeon), summing to 3.4 min.", "r²SCAN single point, 39 runs (spin-polarised): from 7 s (6 atoms, 756 k-points, light settings) to 24 s (12 atoms, 392 k-points, light settings) on 16 vCPUs, summing to 9.2 min.", "r²SCAN relaxation, 5 runs (spin-polarised): from 12 s (6 atoms, 540 k-points, 5 steps) to 48 s (6 atoms, 750 k-points, 11 steps) on 16 vCPUs (Intel Xeon), summing to 2.2 min.", "r²SCAN single point with band energies, 2 runs (6 atoms, 1,152 k-points, spin-polarised): 13 s (bands at 433 k-points) and 22 s (bands at 432 k-points) on 16 vCPUs (Intel Xeon).", "Together these used 3.4 vCPU-hours."]}}